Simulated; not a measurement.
{"formula": "Sc3InS", "space_group": "Pnma", "property": "surface energy and work function", "of": {"face": "(1 0 1)", "termination": "2 Sc, with S at 0.15 Å beneath it as cut"}, "method": {"name": "r²SCAN on a slab", "program": "dft", "known_error": "In our r²SCAN tests on four faces of Fe and Ni, work functions were 0.25 to 1.0 eV too low, and Fe's mean surface energy matched measurement; other magnets' are untested."}, "notes": ["The slab was started in the crystal's magnetic order, and no other was tried at the face.", "The surface stress is rough: in our test on one face of a metal, it went from 0.8 to 1.9 N/m with the mesh and the thickness.", "The slab is bare and stoichiometric. A learned potential (PET-OMat) chose its cut and starting positions, from which r²SCAN relaxed it. A reconstruction may have been missed, and no other thickness was tried."], "caution": "The crystal's structure or ground state is in some doubt; see the notes after the results.", "structure": {"cell": {"a": 8.398, "b": 3.658, "c": 13.86}, "sites": [["Sc", "4c", 0.034, 0.25, 0.1126], ["Sc", "4c", 0.1651, 0.25, 0.5054], ["Sc", "4c", 0.2938, 0.25, 0.7839], ["In", "4c", 0.4257, 0.25, 0.1705], ["S", "4c", 0.156, 0.25, 0.9437]], "relaxed_in": "r²SCAN", "starting_structure": "a calculated one from the Alexandria database", "slab": {"atoms": 40, "thickness_A": 14.4, "surface_cell": {"a": 3.66, "b": 16.21, "gamma": 90.0}}}, "values": {"surface_energy_J_per_m2": 1.16, "work_function_eV": 3.36, "tensile_surface_stress_averaged_over_directions_N_per_m": 0.8, "outer_atoms_move_out_from_slab_middle_A": {"Sc": -0.22}}, "ground_state": {"method": "r²SCAN", "program": "dft", "energy_above_hull_meV_per_atom": 7, "magnetic_order": "antiferromagnetic", "kind_of_order_is_decided_in_this_method": false}, "notes_on_the_results": {"notes": ["The cut breaks 23.6 Sc–Sc (3.46 to 3.66 Å), 10.1 Sc–In (3.03 to 3.39 Å) and 10.1 Sc–S (2.55 to 2.56 Å) bonds per nm², for the two new faces together.", "The remaining notes are on the crystal's structure and ground state.", "The magnetic order is undecided, since the lowest states are too close to rank with confidence. Only some starts reach its moments, and DFT often gives such a metal moments that the real one lacks, so this one's may not be real."]}, "run_times": {"this_property": ["The learned potential PET-OMat, first guess at the structure, which DFT may not use (20 atoms): 7 s on 4 vCPUs (Intel Xeon).", "The learned potential PET-OMat, screening and relaxations of candidate slabs, 4 runs: from 40 s (at most 96 atoms, 1 face) to 2.7 min (at most 96 atoms, 13 faces) on 16 vCPUs (AMD EPYC), summing to 6.5 min.", "r²SCAN relaxation in a fixed cell, 4 runs (spin-polarised, cell with vacuum): from 2.7 min (20 atoms, 50 k-points, 4 steps) to 9.5 min (40 atoms, 30 k-points, 7 steps) on 16 vCPUs, summing to 24 min.", "r²SCAN single point, 8 runs (spin-polarised): from 1.9 min (20 atoms, 105 k-points, cell with vacuum) to 9.9 min (40 atoms, 300 k-points) on 16 vCPUs, summing to 45 min.", "Together these used 20 vCPU-hours.", "These runs were for 4 cuts of its faces together."]}}